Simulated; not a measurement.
{"formula": "Li2AgAsSe4", "space_group": "I-4", "property": "Bader charges", "method": {"name": "r²SCAN+rVV10, with Bader's analysis of the density", "program": "our DFT code", "known_error": "In our tests on over 100 crystals, our DFT code's and VASP's mean charges of an element differed by 0.01 e in the median, and by about 0.3 e at most, in perchlorates, where our DFT code's match a calculation with all the electrons."}, "notes": ["A Bader charge is not an oxidation state: in a salt it's usually smaller, and in an alloy it also counts how the atoms share the space.", "Our own script averages the atoms' charges, and gives any maximum of the density on a bond between two like atoms of a non-metal or metalloid to those atoms.", "The remaining notes are on the crystal's structure and ground state.", "r²SCAN+rVV10 puts Cu's and Ag's filled d levels too high, so such a compound's gap is typically 0.6 to 1.1 eV too narrow, and can close."], "structure": {"cell": {"a": 5.911, "c": 11.142}, "sites": [["Li", "2a", 0, 0, 0], ["Li", "2c", 0, 0.5, 0.25], ["Ag", "2b", 0, 0, 0.5], ["As", "2d", 0, 0.5, 0.75], ["Se", "8g", 0.2209, 0.2627, 0.8705]], "relaxed_in": "r²SCAN+rVV10", "starting_structure": "a calculated one from the Alexandria database"}, "values": {"mean_charges_e": {"Li": 0.88, "Ag": 0.31, "As": 0.7, "Se": -0.7}, "mean_basin_volumes_Å3": {"Li": 3.9, "Ag": 23.6, "As": 18.0, "Se": 36.3}}, "ground_state": {"method": "r²SCAN+rVV10", "program": "our DFT code", "energy_above_hull_meV_per_atom": 53, "magnetic_order": "none"}, "run_times": {"this_property": ["Our DFT code, r²SCAN+rVV10 single point with Bader charges (8 atoms, 200 k-points): 62 s on 4 vCPUs (Intel Xeon)."]}}